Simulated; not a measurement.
{"formula": "CuAlF6", "space_group": "R-3", "property": "effective masses", "method": {"name": "r²SCAN without spin–orbit coupling or phonons, as the bare bands' conductivity masses, averaged over each edge's carriers at 300 K", "program": "The DFT code and BoltzTraP2 26.3.1"}, "notes": ["A carrier's mass is the harmonic mean over directions.", "The distance to the next band is the least at one k-point, among the states within 0.1 eV of the edge.", "A density-of-states mass is that of one band with both spins which would hold as many carriers.", "The moments are held in their order, which a real crystal may have lost at 300 K. Another order, even of nearly the same energy, can halve or double a heavy mass.", "Coordinates of k are in the reciprocal axes of the conventional cell.", "The remaining notes are on the crystal's structure and ground state.", "r²SCAN can choose the wrong magnetic order, or give one to a crystal that really has none."], "caution": "Some of these results are doubtful; see the notes after them.", "structure": {"cell": {"a": 4.801, "c": 12.782}, "sites": [["Cu", "3a", 0, 0, 0], ["Al", "3b", 0, 0, 0.5], ["F", "18f", 0.0078, 0.3796, 0.248]], "relaxed_in": "r²SCAN", "starting_structure": "a calculated one from the Alexandria database"}, "values": {"electron_mass_mₑ": 13, "electron_masses_by_direction_mₑ": {"in the ab plane": 19, "along c": 8.1}, "electron_density_of_states_mass_mₑ": 17, "effective_density_of_conduction_states_at_300_K_per_cm3": 1.7e+21, "conduction_bottom_at": "near k = (0.07, 0.34, 1)", "distance_to_the_next_conduction_band_of_its_spin_eV": 0.0, "distance_to_the_conduction_bottom_of_the_other_spin_eV": "over 5", "hole_mass_mₑ": 7.7, "hole_masses_by_direction_mₑ": {"in the ab plane": 7.8, "along c": 7.5}, "hole_density_of_states_mass_mₑ": 16, "effective_density_of_valence_states_at_300_K_per_cm3": 1.6e+21, "valence_top_at": "zone-boundary point k = (0, 0.5, 1)", "distance_to_the_next_valence_band_of_its_spin_eV": 0.0, "distance_to_the_valence_top_of_the_other_spin_eV": 0.01}, "ground_state": {"method": "r²SCAN", "program": "dft", "energy_above_hull_meV_per_atom": 37, "magnetic_order": "ferromagnetic"}, "notes_on_the_results": {"notes": ["Electrons, whose edge lies at a point near k = (0.07, 0.34, 1): 18.9 mₑ in the ab plane and 8.05 along c, with a harmonic mean of 13.1. Their density-of-states mass, that of one band with both spins which would hold as many carriers as all their valleys do, is 16.9 mₑ. At the edge's own wavevector, the next band of its spin lies 0.19 eV higher. Among the states within 0.1 eV of the edge, that vertical distance falls to zero. The other spin's edge lies about 6.61 eV higher.", "HSE06 puts the conduction bottom at zone-boundary point k = (0, 0.5, 1), so the electrons' masses may differ from these.", "The gap of these bands, 2.00 eV, is well under HSE06's, 3.82, but HSE06 can overstate the gaps of such compounds, so either may be the nearer.", "The remaining notes are on the crystal's structure and ground state.", "Without a U, the gap in r²SCAN of a compound with moments on an open d shell can be several times too narrow."], "on_the_method": {"known_error": "We have no test on magnets or on bands as narrow as its electrons' and holes', whose masses depend strongly on the functional, and whose real carriers often hop as small polarons."}}, "run_times": {"this_property": ["r²SCAN single point with band energies, 4 runs (8 atoms, 8×8×8 k-mesh, spin-polarised): from 7 s (bands at 302 k-points) to 14 s (bands at 320 k-points) on 16 vCPUs, summing to 40 s.", "r²SCAN single point with band energies (8 atoms, 8×8×8 k-mesh, bands at 1 k-point, spin-polarised): 14 s on 4 vCPUs (AMD EPYC).", "BoltzTraP2, band interpolation and Boltzmann transport (8 atoms, 11 bands, 391 irreducible k-points): 9 s on 4 vCPUs (AMD EPYC).", "Together these used 12 vCPU-minutes."]}}